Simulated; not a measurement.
{"formula": "RbBiMnI6", "space_group": "P312", "property": "refractive index and optical absorption", "method": {"name": "r²SCAN+U+rVV10 by independent particles, moved to HSE06's gap, without excitons, local fields, phonons or spin–orbit coupling", "program": "dft", "known_error": "We have no test on magnets, and in our tests on 54 other crystals with direct gaps over 1.2 eV, it missed the refractive index measured below the gap by 3% on average."}, "notes": ["In a magnet one shift for all transitions is crude, and those within an ion's own shell, which colour many such crystals, are missing. If p, d or f levels of Bi and I form a band edge, spin–orbit coupling mixes them, which can brighten a weak or forbidden transition, though not one that parity forbids, and can shrink the spread between polarisations.", "The onsets share the error of HSE06's gap. In our tests on 44 magnetic insulators of 3d metals, HSE06 missed the measured gap, mostly an edge of absorption, by 0.7 eV on average, and was usually too wide.", "The remaining notes are on the crystal's structure and ground state.", "In our tests on five chlorides and bromides, the gap in r²SCAN with a U was up to 1.5 eV too narrow.", "With spin–orbit coupling a gap in r²SCAN+U+rVV10 is usually too narrow, so it needn't be nearer the real one than the gap without.", "r²SCAN+U+rVV10 can choose the wrong magnetic order, or give one to a crystal that really has none."], "caution": "Some of these results are doubtful; see the notes after them.", "structure": {"cell": {"a": 7.744, "c": 7.7}, "sites": [["Rb", "1a", 0, 0, 0], ["Bi", "1d", "1/3", "2/3", 0.5], ["Mn", "1f", "2/3", "1/3", 0.5], ["I", "6l", 0.3797, 0.016, 0.2741]], "relaxed_in": "r²SCAN+U+rVV10 (U = 1.7 eV on Mn)", "starting_structure": "a calculated one from the Alexandria database"}, "values": {"refractive_index_at_long_wavelengths": 2.17, "electronic_permittivity": 4.7, "refractive_index_at_589_nm": 2.32, "refractive_index_at_589_nm_by_polarisation": {"across c": 2.35, "along c": 2.25}, "birefringence_at_long_wavelengths": 0.073, "birefringence_at_589_nm": 0.105, "abbe_number": 10, "onset_of_direct_absorption_at_1_per_μm_eV": 3.52, "onset_above_band_gap_eV": 0.08, "onset_of_direct_absorption_at_10_per_μm_eV": 3.66, "direct_absorption_at_589_nm_per_μm": 0, "efficiency_of_an_ideal_solar_cell_0.5_μm_thick_by_direct_absorption_percent": 1.2}, "ground_state": {"method": "r²SCAN+U+rVV10", "program": "dft", "energy_above_hull_meV_per_atom": 41, "magnetic_order": "antiferromagnetic"}, "notes_on_the_results": {"notes": ["Every transition is moved up by 0.50 eV, which makes the least direct gap 3.46 eV, as in HSE06. That is also its band gap, to within 0.02 eV.", "The transition across r²SCAN+U+rVV10's least direct gap is weak: its Kane energy 2|p|²/m is 0.05 eV, as a mean over polarisations (0.07 across c and 0.00 along c). The first transition at that point whose mean Kane energy is 1 eV or more lies 0.17 eV higher.", "Some polarisation reaches 1 per μm at 3.51 eV, and at 3.68 eV all of them do, a spread of 0.17 eV. By axis, it is first reached at 3.51 eV across c and 3.68 eV along c.", "Up to 10 eV, the mean ε₂, smoothed by 0.1 eV, has peaks of 11 at 4.1 eV, 4.0 at 6.9 eV and 4.9 at 7.8 eV.", "The order of its spins splits polarisations that the given structure makes alike, so the spread of the onsets is unsure, and the birefringence may owe something to that order.", "Spin–orbit coupling, which is left out, narrows the band gap by an estimated 1.03 eV, and may move the onsets by as much. The Abbe number would be lower, with the edge so near to blue light. A solar cell's efficiency could be far from this one.", "The remaining notes are on the crystal's structure and ground state.", "The spins lie 7.7 Å or more apart and hardly couple, so they would be paramagnetic at all but the lowest temperatures.", "The ground state's band edges weren't searched for again with spin–orbit coupling, so its gap with that may be too wide."]}, "run_times": {"this_property": ["HSE06 single point with band energies (18 atoms, 12 k-points, bands at 5 k-points, spin-polarised): 2.9 min on 32 vCPUs (Intel Xeon).", "PBEsol+U single point (18 atoms, 4 k-points, spin-polarised): 22 s on 4 vCPUs (Intel Xeon).", "HSE06 single point (18 atoms, 12 k-points, spin-polarised): 64 s on 32 vCPUs (Intel Xeon).", "r²SCAN+U+rVV10 single point with independent-particle optics (18 atoms, 96 k-points, 282 bands, k·p interpolation between the k-points, spin-polarised): 7.2 min on 16 vCPUs (Intel Xeon).", "r²SCAN+U+rVV10 single point with independent-particle optics (18 atoms, 96 k-points, 1 k-point for the optics, 60 empty bands, spin-polarised): 2.6 min on 16 vCPUs (Intel Xeon).", "Together these used 4.7 vCPU-hours."]}}